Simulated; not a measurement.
{"material": "amorphous Ge₂Nb₂O₉ on monolayer WSe₂", "family": "amorphous insulators on monolayer channels", "design": {"channel": "WSe2", "host": "Ge", "guest": "Nb", "share": 0.5, "nitrogen": 0}, "what": "one cell of amorphous Ge₂Nb₂O₉", "formula": "Nb16Ge16O72", "method": "Quenched from the melt with the learned potential PET-MAD, which also gave the vibrations, and relaxed with its cell in r²SCAN (our DFT code). The gap with vibrations is from one snapshot, so its difference from the gap at rest is noisy. A gap is at Γ. It passes over one filled level for every 20 anions, and up to as many empty ones that are spread over fewer than ten atoms. The number of empty levels that are passed over is 1 in r²SCAN, 0 in HSE06, and in dielectric-dependent PBE0 0 at rest and 2 in the snapshot. So those four gaps may not all end on the same level. With no empty level passed over in each, and the same filled ones, the gaps would be 3.78, 4.87, 6.14 and 5.54 eV. Our DFT code is version 0.2.0, and VASP is version 6.6.1, in our patched build r10. PET-MAD gives forces in two ways, as the gradient of its energy and by a quicker direct prediction, which needn't agree with it. This cell was quenched with the gradient, and the glasses in the method's own check against measurements with the direct forces. The optical permittivity is from r²SCAN in VASP.", "check_against_measurements": {"summary": "This method failed its check, against 20 barriers for holes by photoemission on MoS₂ and WS₂ of one or more layers. A change of insulator was 1.31 eV off (root mean square), where 0.5 was allowed and predicting no change gives 1.28. The values were 1.0 eV off, and the worst, one each of TiO₂ and ZnO, 2.5 eV. Three changes of channel on silica were 0.95 eV off, against 0.57. Six conduction edges by internal photoemission were from 0.4 eV too low to 1.4 eV too high. These figures are from before hydrogen was tethered to the anions in the melt. The channel's gap, which the barrier for electrons subtracts, is unchecked, as are the density, the permittivity and the bonds.", "properties": {}}, "caveats": ["By our own rule, a cell is partly crystallised if its cations' strongest Bragg peak is over half a perfect crystal's. Glassy ones have 0.15 to 0.4 of it, and some lie between.", "The hybrid's gaps of these glasses can miss those of real films by about 2 eV either way. Silica's is 9.9 eV against a measured 8.9 (Afanas'ev and Stesmans, 2000)."], "quench_ps": 13.8, "partly_crystallised": false, "density_g_cm3": 3.739, "optical_permittivity_zz": 3.299, "gap_ev": {"r2scan": 3.796, "hse06": 4.871, "dielectric_dependent_pbe0": 6.137, "dielectric_dependent_pbe0_with_vibrations": 5.774}, "cations": {"Ge": {"anions_around": 4.0, "median_bond_angstrom": 1.746}, "Nb": {"anions_around": 5.312, "median_bond_angstrom": 1.926}}, "largest_force_left_ev_angstrom": 0.033, "structure_from_learned_potential": {"lattice_angstrom": [[11.89, 0.0, 0.0], [0.0, 11.89, 0.0], [0.0, 0.0, 11.89]], "sites_fractional": [["Ge", 0.2469, 0.291, 0.0728], ["Ge", 0.1777, 0.6827, 0.3134], ["O", 0.4695, 0.0272, 0.3206], ["O", 0.2558, 0.7772, 0.2328], ["O", 0.4258, 0.7891, 0.525], ["O", 0.7276, 0.4231, 0.7668], ["O", 0.8716, 0.439, 0.5059], ["Nb", 0.0379, 0.081, 0.1455], ["O", 0.6965, 0.0784, 0.2583], ["O", 0.9137, 0.6727, 0.2163], ["Ge", 0.1692, 0.8255, 0.7133], ["O", 0.005, 0.0445, 0.5466], ["O", 0.6918, 0.843, 0.1634], ["Nb", 0.3886, 0.261, 0.8176], ["Ge", 0.2989, 0.0601, 0.6257], ["Ge", 0.0031, 0.571, 0.1649], ["O", 0.9163, 0.486, 0.886], ["O", 0.956, 0.7171, 0.8436], ["O", 0.3345, 0.2358, 0.9654], ["O", 0.5222, 0.206, 0.1653], ["O", 0.4721, 0.3066, 0.6525], ["Ge", 0.5835, 0.5322, 0.0744], ["Nb", 0.1766, 0.9114, 0.2957], ["O", 0.6239, 0.7824, 0.624], ["Nb", 0.4793, 0.4008, 0.5128], ["O", 0.6639, 0.148, 0.6354], ["O", 0.5391, 0.2426, 0.8395], ["Nb", 0.7264, 0.5066, 0.4836], ["O", 0.4333, 0.0392, 0.5642], ["O", 0.1338, 0.5475, 0.8233], ["O", 0.506, 0.4466, 0.1644], ["O", 0.5645, 0.4982, 0.9316], ["O", 0.262, 0.922, 0.6519], ["O", 0.5555, 0.5358, 0.4785], ["Nb", 0.728, 0.8148, 0.4883], ["O", 0.1062, 0.0655, 0.3355], ["Nb", 0.8457, 0.8177, 0.1913], ["Nb", 0.2258, 0.5795, 0.5726], ["O", 0.7609, 0.1663, 0.0467], ["O", 0.2037, 0.4205, 0.0165], ["O", 0.1193, 0.5629, 0.2557], ["O", 0.7593, 0.2303, 0.8231], ["Nb", 0.6363, 0.2718, 0.7015], ["Nb", 0.9214, 0.9693, 0.6633], ["O", 0.6543, 0.3715, 0.5615], ["O", 0.0481, 0.9031, 0.728], ["O", 0.7281, 0.5066, 0.0921], ["Nb", 0.4474, 0.9319, 0.4506], ["O", 0.0591, 0.6071, 0.0353], ["O", 0.9434, 0.938, 0.2019], ["O", 0.3354, 0.4483, 0.5292], ["O", 0.56, 0.5711, 0.707], ["O", 0.4783, 0.325, 0.3731], ["Ge", 0.5559, 0.0695, 0.211], ["O", 0.7606, 0.6494, 0.5275], ["Ge", 0.7887, 0.4437, 0.2091], ["Nb", 0.5626, 0.8261, 0.0606], ["O", 0.0335, 0.2679, 0.4576], ["O", 0.8284, 0.8564, 0.7393], ["O", 0.3398, 0.6069, 0.9376], ["Nb", 0.8081, 0.7901, 0.8803], ["O", 0.1632, 0.9729, 0.1515], ["O", 0.7389, 0.5159, 0.3283], ["Ge", 0.9964, 0.3758, 0.5501], ["O", 0.9474, 0.2557, 0.9171], ["O", 0.3206, 0.4048, 0.8083], ["O", 0.6418, 0.8171, 0.9335], ["O", 0.9332, 0.4422, 0.1828], ["O", 0.1353, 0.2036, 0.1071], ["Ge", 0.2499, 0.4979, 0.8995], ["Nb", 0.8401, 0.1092, 0.9195], ["Nb", 0.4909, 0.711, 0.6545], ["O", 0.9233, 0.1653, 0.2205], ["O", 0.5995, 0.8844, 0.4264], ["O", 0.8134, 0.9299, 0.5416], ["O", 0.2194, 0.144, 0.5363], ["O", 0.791, 0.967, 0.9165], ["O", 0.2913, 0.9318, 0.4001], ["O", 0.1034, 0.4741, 0.5673], ["O", 0.899, 0.0842, 0.7585], ["O", 0.7982, 0.7951, 0.3522], ["O", 0.9635, 0.3262, 0.6856], ["Ge", 0.7804, 0.1786, 0.1915], ["Ge", 0.0131, 0.5967, 0.8962], ["Ge", 0.3482, 0.749, 0.8969], ["O", 0.0839, 0.7949, 0.3567], ["O", 0.343, 0.6177, 0.6646], ["O", 0.4455, 0.7798, 0.7864], ["O", 0.2158, 0.7899, 0.8478], ["O", 0.3149, 0.3141, 0.2009], ["O", 0.1442, 0.7111, 0.6248], ["O", 0.7414, 0.6471, 0.8499], ["Ge", 0.4596, 0.3224, 0.2259], ["Ge", 0.0887, 0.1315, 0.4671], ["O", 0.5336, 0.9821, 0.0977], ["O", 0.2532, 0.6334, 0.4284], ["Ge", 0.6501, 0.5394, 0.8181], ["O", 0.3177, 0.1379, 0.7482], ["Nb", 0.8812, 0.3479, 0.8184], ["O", 0.5503, 0.6695, 0.1068], ["O", 0.9748, 0.061, 0.0076], ["O", 0.8612, 0.7887, 0.0312], ["O", 0.4058, 0.8221, 0.0067], ["O", 0.738, 0.3104, 0.2399]]}, "structure_after_r2scan": {"lattice_angstrom": [[12.038, -0.125, 0.192], [-0.125, 11.695, 0.1], [0.192, 0.1, 11.996]], "sites_fractional": [["Ge", 0.2506, 0.2886, 0.0782], ["Ge", 0.1775, 0.689, 0.3148], ["O", 0.4921, 0.9642, 0.2946], ["O", 0.2572, 0.7851, 0.2323], ["O", 0.4392, 0.7882, 0.5101], ["O", 0.7288, 0.4246, 0.7575], ["O", 0.8698, 0.4405, 0.4916], ["Nb", 0.0345, 0.0807, 0.149], ["O", 0.701, 0.0674, 0.2486], ["O", 0.9093, 0.6828, 0.2309], ["Ge", 0.1756, 0.8287, 0.7065], ["O", 0.0097, 0.0652, 0.56], ["O", 0.6776, 0.8426, 0.1544], ["Nb", 0.3818, 0.2546, 0.8174], ["Ge", 0.2999, 0.0694, 0.6092], ["Ge", 0.9934, 0.5778, 0.1783], ["O", 0.9119, 0.4833, 0.8849], ["O", 0.9606, 0.7187, 0.8532], ["O", 0.3281, 0.228, 0.9658], ["O", 0.5189, 0.1917, 0.1843], ["O", 0.4702, 0.3086, 0.6575], ["Ge", 0.5834, 0.5285, 0.0781], ["Nb", 0.188, 0.9211, 0.3032], ["O", 0.6253, 0.7703, 0.6175], ["Nb", 0.4711, 0.4018, 0.52], ["O", 0.6694, 0.1501, 0.6436], ["O", 0.5309, 0.2336, 0.8378], ["Nb", 0.7264, 0.5047, 0.49], ["O", 0.4328, 0.0565, 0.5474], ["O", 0.1323, 0.5444, 0.8358], ["O", 0.507, 0.4385, 0.1693], ["O", 0.5773, 0.479, 0.941], ["O", 0.2616, 0.9266, 0.6318], ["O", 0.5429, 0.5478, 0.5094], ["Nb", 0.7336, 0.8202, 0.4953], ["O", 0.0995, 0.0656, 0.3395], ["Nb", 0.8282, 0.8181, 0.191], ["Nb", 0.2252, 0.5787, 0.5646], ["O", 0.7716, 0.1752, 0.0476], ["O", 0.219, 0.4254, 0.0279], ["O", 0.11, 0.5711, 0.2622], ["O", 0.7591, 0.2329, 0.83], ["Nb", 0.6344, 0.2729, 0.708], ["Nb", 0.9296, 0.9682, 0.6664], ["O", 0.6501, 0.3711, 0.5611], ["O", 0.0527, 0.9007, 0.7265], ["O", 0.726, 0.5178, 0.1051], ["Nb", 0.4642, 0.9334, 0.4496], ["O", 0.0477, 0.6009, 0.0444], ["O", 0.9243, 0.9402, 0.1973], ["O", 0.3261, 0.4389, 0.5307], ["O", 0.5532, 0.5686, 0.7302], ["O", 0.4772, 0.3292, 0.3793], ["Ge", 0.5658, 0.0518, 0.1983], ["O", 0.7653, 0.6487, 0.5304], ["Ge", 0.7768, 0.4456, 0.2194], ["Nb", 0.5595, 0.8262, 0.0467], ["O", 0.0389, 0.2787, 0.4449], ["O", 0.8284, 0.8574, 0.7428], ["O", 0.3438, 0.6092, 0.9247], ["Nb", 0.8118, 0.7862, 0.8845], ["O", 0.1561, 0.9774, 0.1572], ["O", 0.7161, 0.5127, 0.3365], ["Ge", 0.9922, 0.3805, 0.5381], ["O", 0.9559, 0.2529, 0.8995], ["O", 0.3163, 0.4005, 0.8095], ["O", 0.6438, 0.8111, 0.9232], ["O", 0.9211, 0.4477, 0.2026], ["O", 0.1315, 0.209, 0.1126], ["Ge", 0.2516, 0.4969, 0.9014], ["Nb", 0.8471, 0.1081, 0.9225], ["Nb", 0.4934, 0.692, 0.6435], ["O", 0.9227, 0.1685, 0.2261], ["O", 0.6189, 0.9295, 0.4715], ["O", 0.8499, 0.9108, 0.5347], ["O", 0.2223, 0.1577, 0.5246], ["O", 0.799, 0.9614, 0.9277], ["O", 0.3011, 0.9553, 0.3946], ["O", 0.0948, 0.4837, 0.5591], ["O", 0.8965, 0.0808, 0.7627], ["O", 0.7617, 0.7944, 0.348], ["O", 0.9527, 0.3281, 0.671], ["Ge", 0.7844, 0.1787, 0.1921], ["Ge", 0.0104, 0.593, 0.9056], ["Ge", 0.3524, 0.7532, 0.8813], ["O", 0.0959, 0.8024, 0.3726], ["O", 0.344, 0.6113, 0.6533], ["O", 0.4435, 0.778, 0.7644], ["O", 0.2218, 0.7975, 0.8394], ["O", 0.3181, 0.2997, 0.2046], ["O", 0.1514, 0.7101, 0.6238], ["O", 0.7478, 0.6409, 0.8506], ["Ge", 0.4591, 0.3132, 0.2351], ["Ge", 0.0914, 0.1414, 0.4642], ["O", 0.5429, 0.9901, 0.0714], ["O", 0.257, 0.632, 0.4211], ["Ge", 0.6532, 0.5342, 0.8243], ["O", 0.3105, 0.1392, 0.7375], ["Nb", 0.8812, 0.3464, 0.8108], ["O", 0.5388, 0.6658, 0.0947], ["O", 0.9768, 0.0665, 0.0108], ["O", 0.8494, 0.7733, 0.038], ["O", 0.4087, 0.8283, 0.9879], ["O", 0.7303, 0.306, 0.2432]]}, "run_times": ["r²SCAN and HSE06 on the channel in our DFT code, 2 runs (3 to 12 atoms): 24 to 45 s each on 16 vCPUs (AMD EPYC, Intel Xeon).", "melt and quench of the film with PET-MAD, 16 runs (142 atoms): 1,594 to 2,829 s each on 4 vCPUs (AMD EPYC).", "relaxation of the sheet on the film with PET-MAD and D3, 16 runs (178 atoms): 374 to 733 s each on 4 vCPUs (AMD EPYC).", "r²SCAN+rVV10 relaxation of the stack in our DFT code, 16 runs (178 atoms): 95 to 278 s each on 16 vCPUs (AMD EPYC, Intel Xeon).", "melt, quench and vibrations of the glass with PET-MAD, on its energy's gradient, 6 runs (104 atoms): 2,953 to 4,704 s each on 4 vCPUs (AMD EPYC).", "r²SCAN relaxation of the glass in our DFT code, 6 runs (104 atoms): 159 to 666 s each on 16 vCPUs (AMD EPYC).", "levels of the glass in our DFT code, once with HSE06 and twice with dielectric-dependent PBE0, 6 runs (104 atoms): 278 to 628 s each on 16 vCPUs (AMD EPYC, Intel Xeon)."]}